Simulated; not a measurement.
{"formula": "Na2LiTl3I6", "space_group": "C2/m", "property": "relaxed structure and formation energy", "method": {"name": "r²SCAN+rVV10", "program": "our DFT code"}, "notes": ["A learned potential took the relaxation's first steps, and DFT finished it. No distortion of lower symmetry was looked for, except any that an order of spins or orbitals brings, so the crystal may be unstable against one.", "The values with spin–orbit coupling rest on a further run, with no atom moved. All the others leave it out. In our tests on six compounds, our DFT code and VASP differed by 0.01 eV per atom on average in the coupling's effect on the formation energy.", "The hull is built from a list of measured and predicted phases of these elements, in the same method. Most of those were relaxed by a learned potential and then loosely by DFT, which in a few left the potential's cell as it was.", "Without spin–orbit coupling, which lowers free atoms of Tl, Pb, Bi and Po, the cohesive energy is too high.", "A label such as Tl1 counts that element's sites, in the structure's order.", "The formation energy is relative to bcc Na, bcc Li, hcp Tl and solid I₂.", "Our list of phases has no other structure of this formula, so none was compared.", "Without spin–orbit coupling, the gap in r²SCAN+rVV10 of a halide of Tl or Pb is typically about 10% too narrow.", "With spin–orbit coupling a gap in r²SCAN+rVV10 is usually too narrow, so it needn't be nearer the real one than the gap without."], "structure": {"cell": {"a": 7.964, "b": 13.714, "c": 8.359, "beta": 108.43}, "sites": [["Na", "4g", 0, 0.3351, 0], ["Li", "2a", 0, 0, 0], ["Tl", "2d", 0, 0.5, 0.5], ["Tl", "4h", 0, 0.1728, 0.5], ["I", "4i", 0.2476, 0, 0.7749], ["I", "8j", 0.2309, 0.1601, 0.2135]], "relaxed_in": "r²SCAN+rVV10", "before_relaxation": {"source": "a calculated one from the Alexandria database", "space_group": "C2/m", "cell": {"a": 8.158, "b": 14.074, "c": 8.423, "beta": 108.81}, "sites": [["Na", "4g", 0, 0.3343, 0], ["Li", "2a", 0, 0, 0], ["Tl", "2d", 0, 0.5, 0.5], ["Tl", "4h", 0, 0.1711, 0.5], ["I", "4i", 0.2467, 0, 0.7766], ["I", "8j", 0.2307, 0.1594, 0.2142]]}}, "values": {"formation_energy_eV_per_atom": -1.056, "energy_above_hull_meV_per_atom": 24, "cohesive_energy_eV_per_atom": 2.69, "band_gap_eV": 2.66, "gap_is_direct": false, "least_direct_gap_eV": 3.11, "density_g_per_cm3": 5.47, "volume_Å3_per_atom": 36.09, "magnetic_order": "none", "formation_energy_with_spin_orbit_eV_per_atom": -1.007, "band_gap_with_spin_orbit_eV": 2.38, "least_direct_gap_with_spin_orbit_eV": 2.78, "dimensions_of_bonding": 3, "is_polar": false, "nearest_neighbours_Å": {"Li–I": 3.05, "Na–I": 3.19, "Tl–I": 3.45}, "neighbours": {"Na": "6 I (2 at 3.19, 2 at 3.20 and 2 at 3.21 Å) [NaI₆ octahedron, angles 83 to 94°]", "Li": "6 I (4 at 3.05 and 2 at 3.13 Å) [LiI₆ octahedron]", "Tl1": "6 I (4 at 3.45 and 2 at 3.50 Å) [TlI₆ octahedron, angles 79 to 101°]", "Tl2": "6 I (4 at 3.45 and 2 at 3.51 Å) [TlI₆ octahedron, angles 80 to 99°]", "I1": "1 Li at 3.13 Å, 2 Na at 3.21 Å and 3 Tl (2 at 3.45 and 1 at 3.50 Å)", "I2": "1 Li at 3.05 Å, 2 Na at 3.19 and 3.20 Å and 3 Tl (2 at 3.45 and 1 at 3.51 Å)"}, "lowest_mixture_of_other_formulas": [{"formula": "TlI", "space_group": "Cmcm", "share_of_atoms": 0.5, "formation_energy_eV_per_atom": -0.724, "structure_is_from": "the Materials Project"}, {"formula": "NaI", "space_group": "Fm-3m", "share_of_atoms": 0.333, "formation_energy_eV_per_atom": -1.472, "structure_is_from": "the Materials Project"}, {"formula": "LiI", "space_group": "Fm-3m", "share_of_atoms": 0.167, "formation_energy_eV_per_atom": -1.365, "structure_is_from": "the Materials Project"}], "energy_above_that_mixture_meV_per_atom": 24}, "notes_on_the_results": {"notes": ["Through its 6 I, Na shares edges with 3 Na, 3 Li and 6 Tl, and corners with 6 Tl. Through its 6 I, Li shares edges with 6 Na and 6 Tl, and corners with 6 Tl. Through its 6 I, each Tl shares edges with 4 Na, 2 Li and 6 Tl, and corners with 4 Na and 2 Li.", "No moments survive from a start with parallel spins.", "The band gap is indirect, from the zone-boundary point k = (0, 0, 0.5) to the zone-boundary point k = (0, 1, 0). The least direct gap lies at the zone-boundary point k = (0, 1, 0). Here k is in the reciprocal axes of the conventional cell."], "on_the_method": {"known_error": "On compounds with a large volume per atom in our tests, it missed measured formation enthalpies by 0.06 eV per atom and volumes by 1.7% on average. Its competing phases and elements may have used any of our builds. Put on one zero, their energies agreed within 0.13 meV per atom in nine of ten, but about one magnetic run in fifty ended in another state."}}, "run_times": {"relaxation_and_ground_state": ["The learned potential PET-MAD, first guess at the structure, which DFT may not use (12 atoms): 10 s on 4 vCPUs (Intel Xeon).", "Our DFT code, r²SCAN+rVV10 single point, 2 runs (12 atoms): 10 s (16 k-points) and 21 s (3×3×3 k-mesh, spin-polarised) on 4 vCPUs (Intel Xeon).", "Our DFT code, r²SCAN+rVV10 relaxation, 2 runs (12 atoms): 6 s (3×3×3 k-mesh, 6 steps) and 14 s (100 k-points, 2 steps) on 16 vCPUs.", "Our DFT code, r²SCAN+rVV10 single point with band energies, 2 runs (12 atoms, 3×3×3 k-mesh): 12 s (bands at 81 k-points) and 14 s (bands at 56 k-points) on 16 vCPUs (Intel Xeon).", "Our DFT code, r²SCAN+rVV10+SOC single point with band energies, 2 runs (12 atoms, 16 k-points): 12 s (with a search for the band edges over many further k-points) and 18 s (bands at 11 k-points) on 16 vCPUs (Intel Xeon).", "Together these used 23 vCPU-minutes."]}}